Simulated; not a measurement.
{"material": "amorphous SiO₂/largely crystalline HfO₂ with an oxide layer of Sm", "family": "dipole layers between amorphous silica and largely crystalline hafnia", "design": {"dopant": "Sm", "codopant": null, "share": 50}, "added_cations_1e14_per_cm2": {"Sm": 7.26}, "method": "Learned potentials made this structure. NEP89 quenched the two films, and PET-MAD relaxed them, and then, with every mass set to 25 u, melted the middle of the stack at 5000 K, held it at 3200 K for 4.5 ps, cooled it to 1400 K in 9 ps and then to 100 K, and relaxed it. r²SCAN in our DFT code at 500 eV (PAW, Γ point, dipole correction) then relaxed it for up to 12 steps, towards 0.12 eV/Å. Atoms tagged 0 stayed where the potentials put them, and those tagged 2 moved as one body. The undoped stacks' and crystalline oxides' values were calculated beforehand in our DFT code, with the same PAW files. A threshold shift is the vacuum step of a blank, which is the same stack with a layer of HfO₂, less this stack's. The learned potential is poor for open 4f shells, so it melted Y in place of Sm, and only the DFT relaxation tells the two apart. There Sm is trivalent, with its 4f electrons held in the core, so their levels are left out of the gap.", "check_against_measurements": "This method missed its check: for six elements, differences between mean shifts were 0.32 V off, where 0.25 was allowed and predicting no change gives 0.44. That supports a large change's direction, and not its size. The other quantities are unchecked. No measured shift was compared for Sm.", "limits": "There is no silicon channel, gate metal or fixed charge, and the layer was put at the interface by hand. The potentials have no explicit long-range electrostatics. PET-MAD's energies favour large dipoles more than r²SCAN's do, so it probably exaggerates differences between layers. The slab's free faces can set its gap. The melt's height is fixed by an assumed volume for each oxide, which the added thickness mostly repeats.", "note": "This is one small glass. Its step scatters from glass to glass by 0.6 to 1.2 V, depending on the layer, so only the mean of many is a prediction. A state's shares are as our DFT code divides it among the atoms, and another division would give other shares.", "caution": "Some of these results are doubtful; see the notes after them.", "zero_of_the_shifts": "The blank only adds HfO₂ to HfO₂, which should shift nothing, yet its vacuum step lies 0.26 ± 0.05 V from that of the stack with no layer, for an unknown cause. So the zero of these shifts is unsure by about that much, and those from the blank were mostly more negative than the measured ones.", "threshold_shift_of_all_cells_V": {"mean": -0.612, "standard_error": 0.08, "cells": 127, "mean_from_the_stack_with_no_layer": -0.344}, "r2SCAN": {"vacuum_step_hafnia_less_silica_eV": -0.585, "slab_gap_eV": 3.841, "highest_filled_state_shares": {"Si": 0.0, "O": 0.94, "Hf": 0.04, "Sm": 0.01}, "lowest_empty_state_shares": {"Si": 0.0, "O": 0.49, "Hf": 0.5, "Sm": 0.01}, "threshold_shift_V": -0.956, "largest_force_left_eV_per_angstrom": 0.06, "dopants": {"Sm": {"effective_coordination_number": 5.46, "oxygen_bond_angstrom": 2.338, "share_of_its_oxygens_on_Si": 0.53, "share_of_its_oxygens_on_Hf": 0.58}}, "Si_O_Si_bridges": 40, "oxygens_on_one_Si": 16, "O_O_bonds": 0}, "structure_from_the_learned_potentials": {"cell_angstrom": [10.5, 10.5, 30.0], "elements": "Si O Si O O O O Si Si Si O Si Si O O O O O Si O O O Si Si O O Si O O Si Si O Si O O O O O Si O O Si O O O O O Si Si O O O O Si Si O O O O O O Si Si O O O O Si O Si O O O Hf Hf O Hf Hf O Hf Hf O O O O O O O O O Hf Hf Hf O O O O O O O Hf Hf Hf Hf O O O O Hf O O O Hf O O Hf O O O O O Hf O O O O O Hf O O O O Hf O Hf Hf Hf Hf O O O O O Hf O Sm O O Sm O Sm O O O Sm O O Sm Sm O Sm O Sm O", "tags": "11111001000011011001110101010110000100111000010100101100000111001011101122211121121121111122211112121112121211111212221211212212111211111211122111111111111111111111", "positions_angstrom": [[6.46, 6.61, 9.896], [7.836, 9.78, 12.108], [3.079, 7.27, 12.096], [2.692, 4.907, 18.11], [7.01, 0.705, 9.6], [4.228, 0.771, 6.163], [3.615, 0.023, 8.517], [0.031, 5.118, 9.725], [8.544, 1.323, 6.278], [1.654, 8.799, 6.783], [7.317, 7.693, 6.26], [6.32, 3.353, 6.315], [7.669, 1.984, 16.136], [6.806, 3.299, 10.308], [10.498, 6.438, 8.704], [7.719, 2.503, 17.637], [9.799, 8.219, 11.193], [3.289, 8.769, 6.614], [4.272, 9.977, 7.132], [5.158, 5.654, 9.771], [3.149, 2.098, 12.212], [2.448, 0.89, 14.584], [1.027, 1.058, 5.994], [6.2, 2.159, 9.361], [3.034, 5.487, 8.18], [4.793, 1.697, 10.134], [7.544, 6.204, 6.902], [9.182, 8.553, 14.83], [8.376, 9.32, 8.143], [3.295, 2.275, 10.63], [7.903, 4.318, 10.984], [3.107, 3.1, 7.289], [0.102, 6.146, 7.124], [7.594, 2.522, 5.73], [7.888, 10.376, 5.863], [4.006, 2.794, 14.504], [9.104, 5.886, 6.595], [1.35, 9.315, 8.324], [2.579, 2.358, 13.752], [9.571, 0.1, 10.237], [1.482, 7.673, 12.579], [2.081, 4.222, 7.824], [1.308, 1.248, 7.6], [0.946, 4.78, 6.817], [2.177, 1.953, 5.216], [7.364, 5.85, 11.026], [8.712, 1.345, 7.923], [8.368, 7.24, 14.23], [7.343, 9.203, 6.863], [6.665, 4.953, 6.322], [8.424, 0.564, 15.868], [1.139, 9.95, 5.736], [6.159, 8.13, 10.196], [3.6, 5.416, 9.736], [8.544, 0.18, 9.047], [5.803, 9.532, 7.255], [6.145, 2.661, 7.793], [0.892, 7.412, 6.474], [7.179, 6.339, 8.481], [8.084, 3.816, 12.497], [1.105, 4.024, 9.156], [9.382, 9.747, 11.655], [2.012, 0.276, 8.711], [4.918, 3.121, 5.478], [10.386, 10.299, 12.751], [10.025, 1.533, 5.634], [2.136, 1.266, 10.014], [0.059, 7.074, 12.005], [3.382, 3.857, 10.26], [3.613, 2.255, 5.989], [2.906, 6.591, 10.612], [9.56, 6.563, 13.213], [2.141, 9.664, 22.935], [9.147, 7.993, 24.066], [0.408, 5.556, 22.457], [8.962, 5.188, 18.769], [9.236, 2.666, 21.92], [8.989, 9.358, 16.924], [9.156, 4.567, 22.963], [4.353, 5.847, 18.284], [5.83, 8.117, 20.518], [7.397, 6.748, 24.194], [6.162, 1.652, 15.539], [5.076, 6.65, 16.473], [5.645, 1.601, 23.64], [1.561, 9.297, 19.465], [7.333, 6.23, 20.557], [7.116, 8.591, 16.479], [5.979, 0.859, 12.951], [6.219, 0.072, 18.133], [3.888, 0.266, 23.473], [7.389, 0.265, 23.484], [5.644, 8.002, 24.059], [3.917, 3.725, 21.38], [2.406, 1.83, 19.879], [0.384, 2.973, 18.139], [1.12, 7.049, 18.201], [3.899, 9.188, 24.776], [7.65, 8.975, 20.402], [9.147, 1.597, 23.656], [1.973, 8.686, 17.326], [4.147, 1.071, 19.221], [5.259, 8.96, 17.46], [3.908, 5.56, 22.456], [0.457, 9.756, 16.521], [2.146, 1.601, 23.638], [7.413, 3.711, 21.318], [2.136, 7.094, 22.259], [7.582, 3.744, 19.184], [4.027, 1.211, 21.676], [3.481, 10.233, 17.477], [4.745, 9.636, 19.956], [2.202, 2.631, 21.801], [5.658, 4.574, 22.953], [0.194, 5.014, 16.047], [0.386, 0.263, 23.483], [5.638, 7.093, 22.253], [3.897, 6.746, 24.196], [3.966, 8.642, 12.242], [0.393, 9.183, 24.784], [6.04, 7.466, 18.679], [7.487, 0.478, 19.657], [7.387, 9.186, 24.784], [8.154, 5.944, 15.164], [2.156, 4.571, 22.954], [0.398, 6.742, 24.202], [7.35, 1.067, 21.676], [7.412, 5.558, 22.455], [0.43, 3.684, 21.375], [6.885, 7.78, 13.782], [8.123, 3.039, 15.002], [5.646, 9.666, 22.924], [4.177, 1.138, 15.89], [0.362, 6.386, 20.525], [0.652, 4.865, 17.872], [8.993, 7.138, 20.014], [5.599, 2.652, 21.883], [2.143, 7.996, 24.064], [3.688, 6.23, 13.147], [6.114, 4.778, 18.316], [0.334, 1.188, 21.634], [9.15, 7.09, 22.258], [9.141, 9.66, 22.938], [2.071, 7.49, 20.007], [8.931, 7.724, 18.127], [6.202, 2.827, 13.591], [1.229, 3.197, 13.784], [4.147, 2.141, 17.535], [9.833, 4.285, 14.278], [5.026, 9.688, 15.434], [7.082, 9.984, 14.366], [5.892, 2.103, 19.842], [9.166, 4.284, 9.95], [9.112, 10.444, 18.6], [0.383, 1.205, 19.244], [0.381, 5.721, 11.19], [3.946, 6.432, 20.416], [1.082, 9.579, 14.342], [5.705, 9.902, 11.257], [2.538, 8.281, 15.446], [7.369, 6.376, 17.146], [8.852, 2.138, 19.951], [4.576, 7.563, 14.551], [3.548, 7.764, 18.302]]}, "structure_after_r2SCAN": {"cell_angstrom": [10.5, 10.5, 30.0], "elements": "Si O Si O O O O Si Si Si O Si Si O O O O O Si O O O Si Si O O Si O O Si Si O Si O O O O O Si O O Si O O O O O Si Si O O O O Si Si O O O O O O Si Si O O O O Si O Si O O O Hf Hf O Hf Hf O Hf Hf O O O O O O O O O Hf Hf Hf O O O O O O O Hf Hf Hf Hf O O O O Hf O O O Hf O O Hf O O O O O Hf O O O O O Hf O O O O Hf O Hf Hf Hf Hf O O O O O Hf O Sm O O Sm O Sm O O O Sm O O Sm Sm O Sm O Sm O", "tags": "11111001000011011001110101010110000100111000010100101100000111001011101122211121121121111122211112121112121211111212221211212212111211111211122111111111111111111111", "positions_angstrom": [[6.442, 6.526, 9.897], [7.951, 9.654, 11.978], [3.223, 7.207, 12.104], [3.111, 4.792, 18.204], [7.025, 0.702, 9.586], [4.228, 0.771, 6.163], [3.615, 0.023, 8.517], [0.063, 5.096, 9.687], [8.544, 1.323, 6.278], [1.654, 8.799, 6.783], [7.317, 7.693, 6.26], [6.32, 3.353, 6.315], [8.068, 1.824, 16.153], [6.875, 3.252, 10.33], [10.498, 6.438, 8.704], [8.224, 2.404, 17.619], [10.016, 8.188, 11.091], [3.289, 8.769, 6.614], [4.272, 9.977, 7.132], [5.2, 5.493, 9.721], [3.37, 1.96, 12.23], [2.786, 0.723, 14.626], [1.027, 1.058, 5.994], [6.23, 2.164, 9.353], [3.034, 5.487, 8.18], [4.811, 1.727, 10.07], [7.544, 6.204, 6.902], [9.49, 8.348, 14.843], [8.376, 9.32, 8.143], [3.335, 2.25, 10.649], [7.974, 4.294, 10.967], [3.107, 3.1, 7.289], [0.102, 6.146, 7.124], [7.594, 2.522, 5.73], [7.888, 10.376, 5.863], [4.295, 2.659, 14.578], [9.104, 5.886, 6.595], [1.35, 9.315, 8.324], [2.901, 2.188, 13.818], [9.636, 0.093, 10.188], [1.621, 7.546, 12.589], [2.081, 4.222, 7.824], [1.308, 1.248, 7.6], [0.946, 4.78, 6.817], [2.177, 1.953, 5.216], [7.366, 5.797, 11.031], [8.712, 1.345, 7.923], [8.612, 7.099, 14.191], [7.343, 9.203, 6.863], [6.665, 4.953, 6.322], [8.812, 0.397, 15.91], [1.139, 9.95, 5.736], [6.058, 8.02, 10.207], [3.626, 5.374, 9.733], [8.544, 0.18, 9.047], [5.803, 9.532, 7.255], [6.145, 2.661, 7.793], [0.892, 7.412, 6.474], [7.179, 6.339, 8.481], [8.297, 3.784, 12.443], [1.106, 3.977, 9.125], [9.508, 9.686, 11.585], [2.012, 0.276, 8.711], [4.918, 3.121, 5.478], [10.465, 10.208, 12.742], [10.025, 1.533, 5.634], [2.158, 1.248, 10.036], [0.214, 7.021, 11.925], [3.322, 3.845, 10.317], [3.613, 2.255, 5.989], [3.029, 6.617, 10.586], [9.72, 6.489, 13.097], [2.739, 9.457, 22.976], [9.745, 7.786, 24.106], [1.006, 5.349, 22.498], [9.526, 4.983, 18.86], [9.828, 2.449, 21.961], [9.35, 9.163, 16.948], [9.755, 4.359, 23.003], [4.844, 5.608, 18.318], [6.375, 7.855, 20.536], [7.996, 6.54, 24.234], [6.532, 1.509, 15.615], [5.51, 6.25, 16.484], [6.244, 1.393, 23.68], [2.078, 9.071, 19.56], [7.916, 6.062, 20.596], [7.478, 8.382, 16.504], [6.192, 0.815, 12.991], [6.701, -0.098, 18.191], [4.486, 0.058, 23.513], [7.988, 0.057, 23.525], [6.243, 7.794, 24.1], [4.513, 3.511, 21.438], [2.982, 1.665, 19.942], [0.929, 2.797, 18.039], [1.512, 6.898, 18.262], [4.498, 8.98, 24.816], [8.163, 8.779, 20.431], [9.746, 1.389, 23.696], [2.382, 8.497, 17.373], [4.698, 0.872, 19.302], [5.707, 8.809, 17.556], [4.506, 5.352, 22.496], [0.828, 9.526, 16.574], [2.745, 1.393, 23.678], [8.001, 3.512, 21.379], [2.734, 6.887, 22.299], [8.106, 3.517, 19.26], [4.635, 0.987, 21.702], [3.885, 10.065, 17.566], [5.273, 9.38, 19.951], [2.781, 2.432, 21.853], [6.256, 4.366, 22.993], [0.436, 4.983, 16.111], [0.985, 0.055, 23.523], [6.236, 6.886, 22.294], [4.496, 6.538, 24.237], [3.997, 8.624, 12.322], [0.991, 8.975, 24.825], [6.481, 7.243, 18.678], [8.006, 0.253, 19.728], [7.985, 8.978, 24.825], [8.39, 5.753, 15.037], [2.755, 4.363, 22.995], [0.996, 6.535, 24.243], [7.951, 0.88, 21.73], [8.011, 5.35, 22.496], [1.019, 3.471, 21.413], [7.153, 7.668, 13.756], [8.493, 2.846, 14.972], [6.245, 9.458, 22.964], [4.544, 0.967, 15.964], [0.95, 6.14, 20.577], [1.073, 4.708, 17.887], [9.601, 6.908, 20.019], [6.194, 2.451, 21.947], [2.742, 7.789, 24.105], [3.882, 6.113, 13.058], [6.607, 4.546, 18.472], [0.919, 0.983, 21.68], [9.749, 6.882, 22.298], [9.739, 9.453, 22.979], [2.632, 7.263, 20.031], [9.368, 7.549, 18.161], [6.487, 2.821, 13.654], [1.568, 3.039, 13.861], [4.644, 1.947, 17.617], [10.166, 4.191, 14.227], [5.371, 9.545, 15.517], [7.415, 9.89, 14.335], [6.478, 1.899, 19.897], [9.18, 4.304, 9.878], [9.55, 10.252, 18.6], [0.94, 0.99, 19.201], [0.522, 5.651, 11.13], [4.532, 6.241, 20.454], [1.356, 9.406, 14.311], [5.697, 9.894, 11.275], [2.886, 8.079, 15.487], [7.87, 6.091, 17.172], [9.404, 1.93, 19.976], [4.892, 7.316, 14.619], [3.994, 7.538, 18.282]]}, "notes_on_the_results": {"known_limit": "Where our DFT code holds a lanthanide's 4f shell in the core, it uses pslibrary's PAW files with an added f projector. That projector was set by agreement with VASP, so a repeat in VASP isn't wholly independent. "}, "run_times": ["melt and quench of 2 cells with the learned potential PET-MAD, 64 runs (164 atoms): 2,172 to 5,386 s each on 4 vCPUs (AMD EPYC, Intel Xeon).", "r²SCAN relaxation in our DFT code, 128 runs (164 atoms): 154 to 1,190 s each on 16 vCPUs (AMD EPYC, Intel Xeon).", "HSE06 single point in our DFT code, 4 runs (164 atoms): 457 to 624 s each on 16 vCPUs (AMD EPYC)."]}